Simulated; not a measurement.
{"formula": "La4Ti3O12", "space_group": "R-3", "property": "lattice thermal conductivity", "of": {"temperature_K": 600}, "method": {"name": "the phonons' Boltzmann equation with three-phonon, four-phonon and isotope scattering, and wave-like tunnelling between branches, on forces from r²SCAN", "program": "The DFT code, phono3py 4.13 and FourPhonon 1.3, with our own scripts for the force constants", "known_error": "In our test of r²SCAN near 300 K on 7 crystals with such strongly damped phonons, it was typically a factor of 1.4 from the measured value, and mostly too low."}, "notes": ["The conductivity is a mean over directions, for the perfect lattice as it is at 0 K, whether or not that survives to this temperature.", "The force constants were fitted to the forces in 74 randomly displaced supercells, with Born charges found by perturbation theory with r²SCAN.", "The strongest bonds set the cubic forces' share, which says little of a loosely held atom.", "The carriers' medians are weighted by the heat that each mode carries, and that of the free path needn't be the product of the other two. These medians follow whichever modes still carry the heat, so more scattering can raise them.", "Branches are counted from the lowest at each wavevector.", "The phonons' mesh has 441 wavevectors, and a listed mode's share of the heat is that of all its equivalent wavevectors together. The modes nearest Γ also stand for the longer waves that the mesh misses, so their shares, and those of the lowest frequencies, depend on the mesh. The four-phonon rates are sampled at random, so the lifetime and share of a mode that is scattered mostly that way can be far off.", "Tunnelling between branches is in the conductivity, and is left out of the shares of the heat and of the medians. Tunnelling isn't calculated again for any figure in grains, with one isotope or without four-phonon scattering.", "The grains' walls are taken to scatter every phonon.", "Wavevectors q are in the reciprocal axes of the conventional cell.", "The remaining notes are on the crystal's structure and ground state.", "In a wide-gap oxide of Ti, V, Nb, Ta, Mo or W, the gap in r²SCAN is typically 0 to 15% below the measured edge of absorption, by our tests."], "caution": "Some of these results are doubtful; see the notes after them.", "structure": {"cell": {"a": 5.562, "c": 26.213}, "sites": [["La", "6c", 0, 0, 0.134], ["La", "6c", 0, 0, 0.2877], ["Ti", "3a", 0, 0, 0], ["Ti", "6c", 0, 0, 0.4245], ["O", "18f", -0.0011, 0.4408, 0.2921], ["O", "18f", 0.0056, 0.5697, 0.8778]], "relaxed_in": "r²SCAN", "starting_structure": "a measured one from the Crystallography Open Database"}, "values": {"conductivity_W_per_m_K": 1.9, "conductivity_by_axis_W_per_m_K": {"a": 1.9, "b": 1.9, "c": 1.8}, "isotopically_pure_conductivity_W_per_m_K": 1.9, "conductivity_in_100_nm_grains_W_per_m_K": 1.8, "lattice_thermal_diffusivity_mm2_per_s": 0.59, "isochoric_heat_capacity_MJ_per_m3_K": 3.15, "heat_carriers": {"median_free_path_nm": 10, "median_speed_km_per_s": 2.8, "median_lifetime_ps": 2.6, "percent_of_heat_capacity_that_carries_half_the_heat": 0.41}, "frequency_below_which_heat_is_carried_cm-1": {"50%": 65, "90%": 326}, "percent_of_heat_by_frequency_cm-1": {"0 to 50": 34, "50 to 100": 37, "100 to 150": 7, "150 to 200": 3, "200 to 250": 4, "250 to 300": 4, "300 to 350": 3, "350 to 400": 2, "400 to 450": 1, "450 to 500": 1, "over 500": 4}, "percent_of_heat_by_branch": {"1": 16, "2": 26, "3": 24, "4": 3, "5": 1, "6": 1, "7 to 57": 29}, "modes_that_carry_the_most_heat": [{"branch": 3, "at": "q = (1/7, 0, 0)", "equivalent_wavevectors": 6, "frequency_cm-1": 65, "speed_km_per_s": 5.5, "lifetime_ps": 3.5, "percent_of_heat": 6.0}, {"branch": 2, "at": "q = (1/7, 0, 0)", "equivalent_wavevectors": 6, "frequency_cm-1": 36, "speed_km_per_s": 3.4, "lifetime_ps": 8.6, "percent_of_heat": 5.7}, {"branch": 3, "at": "q = (0, 0, 1/3)", "equivalent_wavevectors": 2, "frequency_cm-1": 27, "speed_km_per_s": 6.2, "lifetime_ps": 20, "percent_of_heat": 5.0}, {"branch": 2, "at": "q = (0, 1/7, 1/3)", "equivalent_wavevectors": 6, "frequency_cm-1": 42, "speed_km_per_s": 3.6, "lifetime_ps": 8.2, "percent_of_heat": 5.0}, {"branch": 3, "at": "q = (1/7, 0, 1/3)", "equivalent_wavevectors": 6, "frequency_cm-1": 71, "speed_km_per_s": 5.4, "lifetime_ps": 3.0, "percent_of_heat": 4.2}, {"branch": 3, "at": "q = (0, 1/7, 1/3)", "equivalent_wavevectors": 6, "frequency_cm-1": 66, "speed_km_per_s": 5.1, "lifetime_ps": 2.6, "percent_of_heat": 3.2}, {"branch": 1, "at": "q = (1/7, 0, 0)", "equivalent_wavevectors": 6, "frequency_cm-1": 32, "speed_km_per_s": 3.3, "lifetime_ps": 4.6, "percent_of_heat": 2.8}, {"branch": 2, "at": "q = (1/7, 0, 1/3)", "equivalent_wavevectors": 6, "frequency_cm-1": 36, "speed_km_per_s": 3.1, "lifetime_ps": 6.3, "percent_of_heat": 2.8}], "heat_capacity_weighted_anharmonic_linewidth_percent_of_frequency": 7.6, "cubic_forces_at_classical_thermal_displacements_percent_of_harmonic": 19, "four_phonon_percent_of_heat_carrying_phonons_scattering": 21, "tunnelling_percent_of_conductivity": 50}, "ground_state": {"method": "r²SCAN", "program": "dft", "energy_above_hull_meV_per_atom": 9, "magnetic_order": "none"}, "notes_on_the_results": {"notes": ["The conductivity would be 15% higher without four-phonon scattering, and unchanged in the relaxation-time approximation.", "Our own correction for the longest sound waves, which phono3py's mesh samples poorly, gives 6% of the conductivity.", "At 600 K its phonons are strongly damped. Heat then also shifts their frequencies, which is left out, and can change the value by a third or more.", "A separate calculation of its harmonic spectrum, by frozen waves, found no imaginary mode at its own wavevectors."]}, "run_times": {"this_property": ["Drawing of randomly displaced supercells: 2 s on 4 vCPUs (Intel Xeon).", "r²SCAN single point, 70 runs: from 8 s (57 atoms, 2×2×2 k-mesh) to 52 s (95 atoms, 6 k-points) on 16 vCPUs, summing to 25 min.", "r²SCAN single point, 8 runs: from 20 s (57 atoms, 6 k-points) to 23 s (76 atoms, 3 k-points) on 4 vCPUs (AMD EPYC), summing to 2.8 min.", "r²SCAN DFPT permittivity and Born charges with their ground state (19 atoms, 49 k-points, 64-point k-mesh for the field's response in a reduced basis): 3.2 min on 16 vCPUs (Intel Xeon).", "phono3py and FourPhonon, phonon Boltzmann transport with three-phonon scattering and randomly sampled four-phonon processes, after a fit of force constants to given forces (19 atoms, 441 three-phonon q-points): 6.8 min on 16 vCPUs (AMD EPYC).", "Together these used 9.5 vCPU-hours."]}}